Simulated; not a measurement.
{"formula": "Pd4CuSn", "space_group": "C2/m", "property": "Mössbauer parameters", "of": {"nucleus": "119Sn"}, "method": {"name": "r²SCAN", "program": "dft", "known_error": "In our tests its isomer shifts missed 27 measured ones by 0.12 mm/s on average, and its splittings were typically a quarter off, and too large for tin(II)."}, "notes": ["The parameters are for atoms at rest. Velocities are for the γ ray of 23.87 keV. The splitting has the sign of eQVzz, for the excited level's tabulated quadrupole moment Q of −132 mb (Stone, IAEA, INDC(NDS)-0833, 2021).", "The isomer shift is against CaSnO₃ or SnO₂, from the density at the nucleus by a straight line that is fitted to the measured shifts of 27 sites. How well it ranks similar crystals hasn't been tested.", "Spin–orbit coupling is left out, which can move the gradients at and beside Sn. In our tests it moved some heavy elements' by next to nothing, and Bi's in Bi₂Se₃ by over half.", "Where the asymmetry is near 1, the signs and Vzz's axis say little."], "values": {"sites": {"Sn": {"isomer_shift_mm_per_s": 1.42, "quadrupole_splitting_mm_per_s": 0.48, "Vzz_1e21_V_per_m2": -5.13, "asymmetry": 0.87, "Vzz_axis": "at 48° to its shortest bond (to Pd)"}}}, "structure": {"cell": {"a": 4.627, "b": 8.808, "c": 4.602, "beta": 103.26}, "sites": [["Pd", "4g", 0, 0.338, 0], ["Pd", "4h", 0, 0.1592, 0.5], ["Cu", "2a", 0, 0, 0], ["Sn", "2d", 0, 0.5, 0.5]], "relaxed_in": "r²SCAN", "starting_structure": "a calculated one from the Alexandria database"}, "ground_state": {"method": "r²SCAN", "program": "dft", "energy_above_hull_meV_per_atom": 45, "magnetic_order": "none"}, "notes_on_the_results": {"notes": ["By Löwdin's projections, Sn's valence shell holds 1.31 s and 2.72 p electrons, of which the p orbital along the axis of Vzz holds 0.93 electrons, and the two across it 0.90 each on average. These counts move charge from anions to cations, so they compare only between sites with like neighbours, and to about 0.03 electron. In our tests an imbalance of under 0.2 electron followed the gradient poorly. In a few test crystals an s electron was worth about +3.6 mm/s of shift, and a p electron −0.4."]}, "run_times": {"this_property": ["r²SCAN single point with electric field gradients, 2 runs (6 atoms): 19 s (2,112 k-points) and 35 s (4,500 k-points) on 16 vCPUs (AMD EPYC).", "r²SCAN single point (6 atoms, 972 k-points): 61 s on 4 vCPUs (AMD EPYC).", "Together these used 18 vCPU-minutes."]}}